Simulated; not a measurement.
{"step": "SiCl3N(CH3)2* → N(CH3)2* + SiCl3*", "face": "ScSi(010)", "about": "Part of a network of reactions for the thermal atomic layer deposition of ScSi on itself. The slab was cut from the crystal at rev-vdW-DF2's lattice (a = 3.975, b = 9.870, c = 3.658 Å), and is 7.6 Å thick, with its lowest 50% of atoms held and Sc and Si outermost. In rev-vdW-DF2 it had the lowest surface energy of 26 endings of 9 low-index faces that aren't polar, each in its smallest cell, at chemical potentials midway between those of the film's equilibria with its two neighbouring solids. In rev-vdW-DF2's tests of this slab with Cl, CO and an adatom, a finer k-mesh than the energies' moved an energy of adsorption by up to 0.01 eV (0.6%), a wider cell (where the site was the same) by 0.007 eV (0.3%), and more held layers by 0.02 eV (1.1%), where the percentages are of those energies' mean size. Its low work function can bring the program's warning of density in the vacuum, but 7.5 Å more vacuum moved the energies of HN(CH₃)₂, CH₃ and Br by at most 0.001 eV (0.1% of their binding).", "method": "Plane-wave PAW DFT in our DFT code. rev-vdW-DF2 made the structures and vibrations, from starts that learned potentials proposed, and r²SCAN+rVV10, optB88-vdW and RPBE are single points on those structures. optB88-vdW is close kin to rev-vdW-DF2, so their agreement shows little, and RPBE has no dispersion, so it binds large fragments too weakly. A star marks what is adsorbed. Each fragment is alone in its cell on a clean face, where a film that grows is crowded and rough. Energies are electronic, with no zero-point energy unless they say so. The slab is Sc32Si32, with its lowest 32 atoms held, in a cell of 1.16 nm² by 27.5 Å, with a dipole correction. Its k-mesh is 2×2 shifted for structures and 3×3 for energies, which are extrapolated from a Gaussian smearing of 0.2 eV. Each energy had a search for lower electronic states. rev-vdW-DF2's also tested for a magnet, and the other methods have spin only where it found one. Wavenumbers are with the slab held still, so by the reduced mass the stretch of a bond to one of its atoms is too low, by up to about half where that atom is much the lighter. Reactants and products are each at their lowest found, and apart, from runs that aren't among those timed here. For a metal complex that any cycle doses, a whole silane, H2, O2, O3 and N2O, that is only among the forms in which it lands from the gas. Free molecules and solids were relaxed in rev-vdW-DF2 too, in cells and meshes of their own, and each method has one cutoff for them and the slab. Atoms count as bonded within 1.22 times the sum of their covalent radii plus 0.1 Å, and hollows of different stacking aren't told apart.", "search": "The learned potential PET-MAD began 36 scans and 80 guesses with the bonds half made, and refined the lowest. Another learned potential climbed from 32 copies of the lowest tops. DFT tried 3 of the lowest paths, and a lower one may exist. Moves between sites and conformers are taken to be faster than the step. One calculator jumped between all these structures, which is the likely cause of any warning on its trajectory's energy.", "known_errors": ["Against 15 barriers of small molecules on Ru, Rh, Ir and NiAl, derived from measurements (three are those of functionals that match molecular beams, one of them RPBE), the mean absolute error was 0.41 eV (46% of the mean size) in rev-vdW-DF2, 0.50 (55%) in r²SCAN+rVV10, 0.35 (39%) in optB88-vdW and 0.16 (18%) in RPBE. On average rev-vdW-DF2 put the 7 from the gas 0.56 eV (77%) too low, the 5 splittings on the surface 0.29 eV (31%) too low and the 3 recombinations 0.28 eV (22%) too high. In rev-vdW-DF2, 29 differences between them of over 0.2 eV (0.87 on average) were 58% off, and 86% had the right sign. So rev-vdW-DF2 missed our pass mark (0.2 eV and 25%, with differences under 50% off and 85% right in sign). RPBE met it. Trends between faces are barely tested. No measured case had a halogen, a precursor or a large ligand, or was on Mo or a silicide.", "A random 162 steps were searched again on PET-MAD alone, about three times as hard and from another seed. In rev-vdW-DF2 its top was over 0.1 eV lower (about 14% of a typical barrier) in 24, and that much higher in 11. Only 10 of the lower ones were converged saddles that lead to the products, and those were at most 0.5 eV lower.", "As a test of the program alone, VASP made r²SCAN+rVV10 single points on the same structures for 1099 steps of smaller fragments without spin. Its barriers differed from our DFT code's by a mean 0.004 eV (0.6% of their mean size), and by at most 0.03."], "outcome": "On the lowest proposed path DFT couldn't converge this step's saddle, so the barrier is only an estimate, which may be too high or too low. The top is no stationary point: DFT relaxed it with its reacting coordinates held where PET-MAD's path was highest, and with springs on any other bond within the adsorbate that was about to part. Its distances from the slab were held too, as a first relaxation slid away from that point or was otherwise unsound. ", "reaction_energy_eV": {"rev-vdW-DF2": -1.91, "r²SCAN+rVV10": -1.8, "optB88-vdW": -1.97, "RPBE": -1.95, "range": "0.17 eV, 9% of their mean size (0.17 eV without RPBE)", "signs": "agree"}, "in_rev-vdW-DF2": {"apart": {"SiCl3N(CH3)2*": "Cl to 1 Sc (×2)", "N(CH3)2*": "N to 2 Sc", "SiCl3*": "Si to 1 Sc; Cl to 1 Sc; Cl to 2 Sc"}, "at_the_top": {"bonds_to_the_slab_Å": {"N5–Sc(s)": [2.42], "Cl11–Sc(s)": [2.71]}, "own_bonds_Å": {"C1–N5": 1.5, "N5–C6": 1.49, "N5–Si10": 1.87, "Si10–Cl11": 2.59, "Si10–Cl12": 2.25, "Si10–Cl13": 2.12}, "bader_charge_e": -1.13, "bader_charges_e": {"C1": 0.25, "N5": -1.36, "C6": 0.27, "Si10": 1.83, "Cl11": -0.7, "Cl12": -0.75, "Cl13": -0.73}, "work_function_eV": {"clean": 2.93, "with_it": 4.29}, "d_band_centre_of_the_bonded_atoms_when_clean_eV": 1.38, "moment_of_the_cell_μB": 0.63, "largest_move_of_a_slab_atom_Å": 0.17, "wavenumbers_cm-1": "76i 56i 35i 27 43 55 94 97 115 132 155 183 194 253 259 277 374 385 426 473 532 855 984 1066 1080 1128 1197 1370 1398 1417 1433 1439 1449 2849 2892 2939 2956 3025 3044", "structure_Å": "C1 0.00 0.00 2.99; H2 0.18 0.99 2.54; H3 -0.03 0.12 4.09; H4 -0.97 -0.39 2.65; N5 1.11 -0.92 2.58; C6 2.36 -0.28 3.07; H7 2.35 -0.16 4.17; H8 2.44 0.73 2.63; H9 3.24 -0.87 2.78; Si10 0.86 -2.64 3.30; Cl11 -1.63 -2.82 2.60; Cl12 2.96 -3.45 3.17; Cl13 0.60 -2.27 5.36; Sc(s) 1.19 -0.99 0.17; Sc(s) -1.33 -3.70 0.05"}}, "notes": ["SiCl3N(CH3)2* is taken as it lands from the gas, with no full bond from its Si to the slab. A form with one may be much lower, and may be the one in which it lands on another face.", "In RPBE the reactant lies above the free molecule at this structure, so that method's rates here mean little.", "The top's structure and vibrations were found without spin. Its single point has spin, which lowers it by 0.02 eV in rev-vdW-DF2.", "In rev-vdW-DF2, r²SCAN+rVV10, optB88-vdW, RPBE the top lies below the reactants or the products, so the barrier is at least the rise to the higher of those."], "run_times": ["a search for a fragment's poses with the learned potential PET-MAD (77 atoms): 686 s on 16 vCPUs (AMD EPYC).", "a search for a step's saddles with the learned potential PET-MAD (77 atoms): 3,191 s on 16 vCPUs (AMD EPYC).", "rev-vdW-DF2 search for a saddle and its ends in our DFT code, with the learned potential PET-MAD choosing the steps (77 atoms): 2,395 s on 16 vCPUs (Intel Xeon).", "rev-vdW-DF2 relaxation of a slab in our DFT code (64 atoms): 66 s on 16 vCPUs (Intel Xeon).", "rev-vdW-DF2 single point on a slab in our DFT code, with a search for lower electronic states, 3 runs (64 to 77 atoms): 44 to 1,484 s each on 16 vCPUs (Intel Xeon).", "r²SCAN+rVV10 single point on a slab in our DFT code, with a search for lower electronic states, 2 runs (64 to 77 atoms): 309 to 963 s each on 16 vCPUs (Intel Xeon).", "optB88-vdW single point on a slab in our DFT code, with a search for lower electronic states, 2 runs (64 to 77 atoms): 57 to 642 s each on 16 vCPUs (Intel Xeon).", "RPBE single point on a slab in our DFT code, with a search for lower electronic states, 2 runs (64 to 77 atoms): 38 to 194 s each on 16 vCPUs (AMD EPYC).", "searches for saddles and their ends with a learned potential, and not DFT (77 atoms): 4 s on one shared H100.", "rev-vdW-DF2 relaxation of a held top in our DFT code, with the learned potential PET-MAD choosing the steps (77 atoms): 265 s on 16 vCPUs (Intel Xeon).", "rev-vdW-DF2 force constants of an adsorbate by finite differences in our DFT code, 3 runs (77 atoms): 558 to 636 s each on 16 vCPUs (Intel Xeon)."]}